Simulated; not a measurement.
{"formula": "SiO2", "space_group": "C2/c", "property": "surface energy and band edges", "of": {"face": "(0 0 1)", "termination": "half a plane of O, with SiO at 1.57 Å beneath it as cut"}, "method": {"name": "r²SCAN on a slab", "program": "dft"}, "notes": ["The cut leaves half of one plane on each side, and a face that ends in a whole plane can have very different values.", "The cut breaks 2.9 Si–O (1.60 Å) bonds per nm², for the two new faces together.", "The slab is bare and stoichiometric. A learned potential (PET-OMat) chose its cut and starting positions, from which r²SCAN relaxed it.", "The remaining notes are on the crystal's structure and ground state.", "The gap in r²SCAN is typically 20 to 30% too narrow, by our tests."], "caution": "Some of these results are doubtful; see the notes after them.", "structure": {"cell": {"a": 13.871, "b": 4.958, "c": 17.311, "beta": 106.3}, "sites": [["Si", "8f", 0.0203, 0.086, 0.0922], ["Si", "8f", 0.0572, 0.4323, 0.8391], ["Si", "8f", 0.2407, 0.2089, 0.1956], ["O", "4a", 0, 0, 0], ["O", "4e", 0, 0.4567, 0.25], ["O", "8f", 0.0005, 0.1658, 0.6446], ["O", "8f", 0.0537, 0.3337, 0.4031], ["O", "8f", 0.1351, 0.1811, 0.1277], ["O", "8f", 0.1724, 0.3631, 0.846], ["O", "8f", 0.2456, 0.0155, 0.2717]], "relaxed_in": "r²SCAN", "starting_structure": "a calculated one from the Materials Project", "slab": {"atoms": 72, "thickness_A": 16.6, "surface_cell": {"a": 7.37, "b": 9.92, "gamma": 70.3}}}, "values": {"surface_energy_J_per_m2": null, "ionisation_energy_eV": null, "electron_affinity_eV": null}, "ground_state": {"method": "r²SCAN", "program": "dft", "energy_above_hull_meV_per_atom": 12, "magnetic_order": "none"}, "notes_on_the_results": {"notes": ["More than 3.5 Å below the face, neighbouring atoms move 0.8 Å against each other as the slab relaxes, so it may no longer be a piece of this crystal. So its figures are unreliable, and none is given as a value.", "The remaining notes are on the crystal's structure and ground state.", "The crystal's relaxation began in space group P2_1/c with 72 atoms in the primitive cell, and ended within 0.03 Å of the higher symmetry of space group C2/c.", "The crystal lies 12 meV per atom above another structure of this formula, a measured one (COD 9005017) in space group P3_221."], "on_the_method": {"known_error": "None applies, since it gives no value."}}, "run_times": {"this_property": ["The learned potential PET-OMat, first guess at the structure, which DFT may not use (36 atoms): 14 s on 4 vCPUs (Intel Xeon).", "The learned potential PET-OMat, screening and relaxations of candidate slabs, 3 runs (at most 128 atoms): from 2.5 min (1 face) to 11 min (12 faces) on 16 vCPUs, summing to 21 min.", "r²SCAN relaxation in a fixed cell, 6 runs (cell with vacuum): from 38 s (72 atoms, 4 k-points, 7 steps) to 13 min (180 atoms, 10 k-points, 11 steps) on 16 vCPUs, summing to 23 min.", "r²SCAN single point, 14 runs: from 10 s (36 atoms, 30 k-points) to 8.5 min (180 atoms, 24 k-points, cell with vacuum) on 16 vCPUs, summing to 26 min.", "r²SCAN single point with band energies, 2 runs (cell with vacuum): 1.8 min (108 atoms, 10 k-points, bands at 18 k-points) and 10 min (180 atoms, 24 k-points, bands at 11 k-points) on 16 vCPUs (Intel Xeon).", "r²SCAN single point with band energies, 2 runs (36 atoms, bands at 1 k-point): 20 s (12 k-points) and 20 s (15 k-points) on 4 vCPUs (Intel Xeon).", "HSE06 single point, 3 runs: from 20 s (36 atoms, 12 k-points) to 16 min (108 atoms, 6 k-points, cell with vacuum) on 16 vCPUs (Intel Xeon), summing to 18 min.", "Together these used 27 vCPU-hours.", "These runs were for 4 cuts of its faces together."]}}